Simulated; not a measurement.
{"formula": "VSe4", "space_group": "C2/c", "property": "lattice thermal conductivity", "of": {"temperature_K": 300}, "method": {"name": "the phonons' Boltzmann equation with three-phonon, four-phonon and isotope scattering but none by spins, and wave-like tunnelling between branches, on forces from r²SCAN+rVV10", "program": "The DFT code, phono3py 4.13 and FourPhonon 1.3, with our own scripts for the force constants", "known_error": "In our test of r²SCAN+rVV10 near 300 K on 14 crystals of layers or chains, and none of molecules, it was typically a factor of 1.4 from the measured value, and mostly too high. None of those was a metal or a magnet, or held hydrogen."}, "notes": ["The conductivity is a mean over directions, for the perfect lattice as it is at 0 K, whether or not that survives to this temperature.", "Across weak bonds the value is the least sure: in three layered crystals, other random supercells moved it by 11 to 24%, and the ratio of the best direction to the worst by up to 37%.", "The forces are those of the antiferromagnetic state that was calculated, at 0 K. Heat that the spins carry is left out, and so is their scattering of phonons. That scattering would lower the lattice's part, above all where the spins are disordered. In our test at 300 K, MnF₂, MnO and MnTe, and NiO and Fe₂O₃ with a U, came out at 0.7 to 1.4 times their measured conductivities, but Cr₂O₃ at 3.4 times.", "The strongest bonds set the cubic forces' share, which says little of a loosely held atom.", "The carriers' medians are weighted by the heat that each mode carries, and that of the free path needn't be the product of the other two. These medians follow whichever modes still carry the heat, so more scattering can raise them.", "The carriers' speed along a direction is only its part that way, and the figures that name no direction are of the mean.", "Branches are counted from the lowest at each wavevector.", "The phonons' mesh has 350 wavevectors, and a listed mode's share of the heat is that of all its equivalent wavevectors together. The modes nearest Γ also stand for the longer waves that the mesh misses, so their shares, and those of the lowest frequencies, depend on the mesh.", "Tunnelling between branches is in the conductivity, and is left out of the shares of the heat and of the medians.", "An element's sites are numbered in the order in which the structure lists them.", "The heat capacity and the diffusivity too are the vibrations' alone.", "Wavevectors q are in the reciprocal axes of the conventional cell.", "The remaining notes are on the crystal's structure and ground state.", "Without a U, the gap in r²SCAN+rVV10 of a compound with moments on an open d shell can be several times too narrow.", "r²SCAN+rVV10 can choose the wrong magnetic order, or give one to a crystal that really has none."], "caution": "Some of these results are doubtful; see the notes after them.", "values": {"conductivity_W_per_m_K": 3.2, "conductivity_by_axis_W_per_m_K": {"a": 6.0, "b": 0.74, "c": 1.1}, "principal_conductivities_W_per_m_K": [0.74, 0.84, 8.0], "isotopically_pure_conductivity_W_per_m_K": 3.2, "conductivity_in_100_nm_grains_W_per_m_K": 2.2, "conductivity_by_axis_within_one_100_nm_grain_W_per_m_K": {"a": 4.2, "b": 0.53, "c": 0.8}, "frequency_below_which_heat_is_carried_in_100_nm_grains_cm-1": {"50%": 45, "90%": 87}, "percent_of_heat_by_the_lowest_three_branches_in_100_nm_grains": 41, "lattice_thermal_diffusivity_mm2_per_s": 2.0, "isochoric_heat_capacity_MJ_per_m3_K": 1.58, "heat_carriers": {"median_free_path_nm": 32, "median_speed_km_per_s": 2.1, "median_lifetime_ps": 14, "percent_of_heat_capacity_that_carries_half_the_heat": 1.6}, "heat_carriers_along_the_best_direction": {"median_speed_km_per_s": 2.3, "median_lifetime_ps": 14, "percent_of_heat_capacity_that_carries_half_the_heat": 1.2}, "heat_carriers_along_the_worst_direction": {"median_speed_km_per_s": 0.99, "median_lifetime_ps": 22, "percent_of_heat_capacity_that_carries_half_the_heat": 0.31}, "frequency_below_which_heat_is_carried_cm-1": {"50%": 34, "90%": 78}, "percent_of_heat_by_frequency_cm-1": {"0 to 20": 18, "20 to 30": 26, "30 to 40": 11, "40 to 50": 8, "50 to 60": 12, "60 to 70": 12, "70 to 80": 5, "80 to 90": 3, "90 to 100": 2, "over 100": 4}, "percent_of_heat_by_branch": {"1": 18, "2": 16, "3": 17, "4": 4, "5": 5, "6": 3, "7 to 60": 37}, "modes_that_carry_the_most_heat": [{"branch": 3, "at": "q = (1/5, 1/5, 0)", "equivalent_wavevectors": 4, "frequency_cm-1": 24, "speed_km_per_s": 4.1, "lifetime_ps": 64, "percent_of_heat": 5.2}, {"branch": 3, "at": "q = (1/5, 0, 0)", "equivalent_wavevectors": 2, "frequency_cm-1": 23, "speed_km_per_s": 4.4, "lifetime_ps": 62, "percent_of_heat": 2.8}, {"branch": 2, "at": "q = (0, 1/5, 1/7)", "equivalent_wavevectors": 4, "frequency_cm-1": 17, "speed_km_per_s": 2.5, "lifetime_ps": 48, "percent_of_heat": 1.5}, {"branch": 2, "at": "q = (0, 2/5, 1/7)", "equivalent_wavevectors": 4, "frequency_cm-1": 20, "speed_km_per_s": 2.9, "lifetime_ps": 43, "percent_of_heat": 1.4}, {"branch": 1, "at": "q = (1/5, 1/5, −1/7)", "equivalent_wavevectors": 4, "frequency_cm-1": 12, "speed_km_per_s": 2.6, "lifetime_ps": 40, "percent_of_heat": 1.3}, {"branch": 3, "at": "q = (0, 0, 1/7)", "equivalent_wavevectors": 2, "frequency_cm-1": 19, "speed_km_per_s": 3.2, "lifetime_ps": 40, "percent_of_heat": 1.3}, {"branch": 2, "at": "q = (1/5, 0, −1/7)", "equivalent_wavevectors": 2, "frequency_cm-1": 11, "speed_km_per_s": 2.9, "lifetime_ps": 47, "percent_of_heat": 1.3}, {"branch": 2, "at": "q = (1/5, 2/5, 0)", "equivalent_wavevectors": 4, "frequency_cm-1": 24, "speed_km_per_s": 3.0, "lifetime_ps": 33, "percent_of_heat": 1.2}], "heat_capacity_weighted_anharmonic_linewidth_percent_of_frequency": 2.1, "cubic_forces_at_classical_thermal_displacements_percent_of_harmonic": 19, "four_phonon_percent_of_heat_carrying_phonons_scattering": 10, "tunnelling_percent_of_conductivity": 4}, "structure": {"cell": {"a": 13.448, "b": 10.898, "c": 7.103, "beta": 109.99}, "sites": [["V", "8f", 0.1254, 0.2486, 0.3754], ["Se", "8f", 0.0182, 0.3542, 0.0296], ["Se", "8f", 0.0331, 0.1429, 0.0436], ["Se", "8f", 0.2202, 0.2096, 0.7511], ["Se", "8f", 0.2477, 0.0648, 0.5379]], "relaxed_in": "r²SCAN+rVV10", "starting_structure": "a guess, made by putting other elements into another crystal's structure, and relaxing or resizing it with learned potentials"}, "ground_state": {"method": "r²SCAN+rVV10", "program": "dft", "energy_above_hull_meV_per_atom": 5, "magnetic_order": "antiferromagnetic"}, "notes_on_the_results": {"notes": ["The force constants were fitted to the forces in 36 randomly displaced supercells, without the long-range forces of Born charges, which couldn't be calculated.", "The direction of the lowest principal value lies along b.", "The conductivity would be 12% higher without four-phonon scattering, and unchanged in the relaxation-time approximation.", "Our own correction for the longest sound waves, which phono3py's mesh samples poorly, gives 8% of the conductivity.", "The grains' walls are taken to scatter every phonon. The conductivity in grains includes 0.13 W/(m K) of tunnelling, which was calculated again with the walls' scattering added to the modes' widths. The values by axis within one grain include tunnelling.", "Tunnelling isn't calculated again for the mean values without four-phonon scattering and with one isotope of each element, but is held at 0.13 W/(m K).", "By the fitted force constants, the lowest optical mode at Γ is 34 cm⁻¹, with 100% of its kinetic energy on Se (33% on Se3 and 31% on Se4); and the lowest mode of the waves that double the cell, at the zone-boundary point q = (1, 0, 0), is 15 cm⁻¹, with 86% of its kinetic energy on Se (27% on Se1 and 21% on Se3) and 14% on V. Under 40 cm⁻¹ the fit can be off by tens of cm⁻¹, and can hide a weak instability. A mode can be low because its atoms are heavy, so these shares needn't show which atom is held most loosely.", "A separate calculation of its harmonic spectrum, by frozen waves, found no imaginary mode at its own wavevectors."]}, "run_times": {"this_property": ["Drawing of randomly displaced supercells: 2 s on 4 vCPUs (AMD EPYC).", "r²SCAN+rVV10 single point, 40 runs (spin-polarised): from 64 s (160 atoms, 1 k-point) to 8.7 min (200 atoms, 2×2×2 k-mesh) on 16 vCPUs (AMD EPYC), summing to 1.8 h.", "PBEsol+U single point, 3 runs (40 atoms, spin-polarised): from 12 s (12 k-points) to 34 s (48 k-points) on 16 vCPUs (AMD EPYC), summing to 61 s.", "PBEsol+U search for the lowest filling of the orbitals (40 atoms, 4 k-points, spin-polarised, light settings): 70 s on 4 vCPUs (AMD EPYC).", "PBEsol+U relaxation, 2 runs (40 atoms, spin-polarised): 51 s (54 k-points, 2 steps) and 66 s (24 k-points, 8 steps) on 16 vCPUs (AMD EPYC).", "PBEsol+U single point with band energies, 2 runs (40 atoms, 54 k-points, spin-polarised): 64 s (bands at 14 k-points) and 80 s (bands at 47 k-points) on 16 vCPUs (AMD EPYC).", "PBEsol+U DFPT permittivity and Born charges with their ground state (40 atoms, 54 k-points, spin-polarised): 2.3 h on 32 vCPUs (Intel Xeon).", "phono3py and FourPhonon, phonon Boltzmann transport with three-phonon scattering and randomly sampled four-phonon processes, after a fit of force constants to given forces (20 atoms, 350 three-phonon q-points): 5.4 min on 16 vCPUs (AMD EPYC).", "Together these used 106 vCPU-hours."]}}